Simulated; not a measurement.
{"formula": "Ba4AuZn", "space_group": "P4/mmm", "property": "magnetic ground state among collinear orders", "method": {"name": "r²SCAN+rVV10", "program": "dft", "known_error": "On metals with no moment on V to Ni or in an f shell in our tests, it told rightly whether a magnet has a net moment or is an antiferromagnet in 4 of 7, gave moments to 7 of 18 that have no magnetic order, and made weak magnets' moments several times too large. Its competing phases and elements may have used any of our builds. Put on one zero, their energies agreed within 0.13 meV per atom in nine of ten, but about one magnetic run in fifty ended in another state."}, "notes": ["The moments are spins alone, and a site's is that within a sphere whose radius is about 0.4 of its atom's shortest bond.", "A label such as Ba2 counts that element's sites, in the structure's order.", "The values with spin–orbit coupling rest on a further run, with no atom moved and the spins started along c. All the others leave it out.", "The polarisation is averaged over about 0.1 eV."], "caution": "Some of these results are doubtful; see the notes after them.", "values": {"magnetic_order": "ferromagnetic", "kind_of_order_is_decided_in_this_method": false, "net_moment_μB_per_formula_unit": 0.63, "magnetisation_T": 0.029, "site_moments_μB": {"Ba2": 0.05, "Au": 0.04, "Zn": 0.06}, "spin_polarisation_at_fermi_level_percent": 0, "with_spin_orbit": {"net_spin_moment_μB_per_formula_unit": 0.77}, "without_it_on_the_same_k_points": {"net_spin_moment_μB_per_formula_unit": 0.84}, "list_of_orders": [{"order": "parallel spins", "energy_meV_per_magnetic_atom": 0}, {"order": "no moments", "energy_meV_per_magnetic_atom": 8.0}]}, "structure": {"cell": {"a": 4.056, "c": 15.2}, "sites": [["Ba", "2g", 0, 0, 0.3735], ["Ba", "2h", 0.5, 0.5, 0.1223], ["Au", "1a", 0, 0, 0], ["Zn", "1d", 0.5, 0.5, 0.5]], "relaxed_in": "r²SCAN+rVV10", "starting_structure": "a calculated one from the Alexandria database"}, "ground_state": {"method": "r²SCAN+rVV10", "program": "dft", "energy_above_hull_meV_per_atom": 2}, "notes_on_the_results": {"notes": ["By their coarse meshes of k-points, the list's energies can be several meV off.", "The magnetic order is undecided, since no order with opposed spins was tried. The values are for parallel spins. DFT often gives a metal weak moments that the real one lacks, so this one's may not be real.", "This is the lowest state found from two collinear starts. The list's distances and energies, per Au or Zn atom, are from rougher runs with fewer k-points, on the structure relaxed from parallel spins. With the two compared states relaxed and with the full k-points, the best other state lies 6.8 meV per Au or Zn atom higher. Most of the moment lies outside the spheres of the atoms that count as magnetic, so these energies aren't couplings between those atoms' spins."]}}